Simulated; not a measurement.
{"formula": "SrAs", "space_group": "P-62m", "property": "surface energy and band edges", "of": {"face": "(1 0 -1 1)", "terminations": ["half a plane of Sr, with As at 0.59 Å beneath it as cut", "half a plane of Sr, with As at 0.59 Å beneath it as cut"]}, "method": {"name": "r²SCAN+rVV10 on a slab, with HSE06 for the band edges that are marked so", "program": "dft", "known_error": "In our tests on ten faces, ionisation energies were on average 0.4 eV off in HSE06 and 0.8 in r²SCAN, and up to 1.1 and 1.7 too low (MgO), and seven faces' affinities 0.3 and 0.4 eV off on average, and up to 0.9 and 1.2; the surface energy is untested."}, "notes": ["The band edges are the crystal's own, and leave out the face's states in the gap, which either side may hold.", "The cut leaves half of one plane on each side, and a face that ends in a whole plane can have very different values.", "The cut breaks 14.1 Sr–As (3.13 to 3.23 Å) bonds per nm², for the two new faces together.", "The slab's two sides end in the same planes, but their atoms may lie differently, so its energy and stress are their means, and any pair of numbers has one for each.", "The slab is bare and stoichiometric. A learned potential (PET-OMat) chose its cut and starting positions, from which r²SCAN+rVV10 relaxed it, with its middle held. A reconstruction may have been missed."], "caution": "Some of these results are doubtful; see the notes after them.", "structure": {"cell": {"a": 8.268, "c": 6.188}, "sites": [["Sr", "3f", 0.3116, 0, 0], ["Sr", "3g", 0.646, 0, 0.5], ["As", "2e", 0, 0, 0.298], ["As", "4h", "1/3", "2/3", 0.2076]], "relaxed_in": "r²SCAN+rVV10", "starting_structure": "a calculated one from the Materials Project", "slab": {"atoms": 120, "thickness_A": 23.4, "surface_cell": {"a": 10.33, "b": 15.6, "gamma": 76.3}}}, "values": {"mean_surface_energy_J_per_m2": 0.87, "ionisation_energy_eV": [2.79, 3.01], "electron_affinity_eV": [2.48, 2.7], "ionisation_energy_hse06_eV": [2.93, 3.17], "electron_affinity_hse06_eV": [2.27, 2.51], "filled_surface_states_above_valence_top_eV": 0.22, "mean_tensile_surface_stress_averaged_over_directions_N_per_m": 0.4, "outer_atoms_move_out_from_slab_middle_A": [{"Sr": -0.16}, {"Sr": -0.55}]}, "ground_state": {"method": "r²SCAN+rVV10", "program": "dft", "energy_above_hull_meV_per_atom": 0, "magnetic_order": "none"}, "notes_on_the_results": {"notes": ["Relaxing moves Sr atoms by up to 1.7 Å, so the values are of a face that has rearranged, and may no longer end as it was cut.", "Another cut of this face gives 0.89 J/m², as the mean of its two sides.", "The remaining notes are on the crystal's structure and ground state.", "In r²SCAN+rVV10, a gap as narrow as this crystal's is often half the real one, or less."]}, "run_times": {"this_property": ["The learned potential PET-OMat, first guess at the structure, which DFT may not use (12 atoms): 8 s on 4 vCPUs (Intel Xeon).", "The learned potential PET-OMat, screening and relaxations of candidate slabs, 3 runs (at most 128 atoms): from 40 s (1 face) to 4.6 min (12 faces) on 16 vCPUs, summing to 6.2 min.", "r²SCAN+rVV10 single point, 20 runs: from 17 s (36 atoms, 6 k-points, cell with vacuum) to 11 min (120 atoms, 24 k-points, cell with vacuum) on 16 vCPUs (AMD EPYC), summing to 44 min.", "r²SCAN+rVV10 single point, 3 runs: from 27 s (12 atoms, 90 k-points) to 37 s (12 atoms, 96 k-points) on 4 vCPUs (AMD EPYC), summing to 97 s.", "r²SCAN+rVV10 relaxation in a fixed cell, 10 runs (cell with vacuum): from 30 s (24 atoms, 12 k-points, 6 steps) to 5.9 min (72 atoms, 6 k-points, 12 steps) on 16 vCPUs (AMD EPYC), summing to 21 min.", "r²SCAN+rVV10 single point with band energies, 3 runs (cell with vacuum): from 95 s (36 atoms, 63 k-points, bands at 16 k-points) to 10 min (120 atoms, 6 k-points, bands at 14 k-points) on 16 vCPUs (AMD EPYC), summing to 13 min.", "r²SCAN+rVV10 single point with band energies (12 atoms, 80 k-points, bands at 1 k-point): 14 s on 4 vCPUs (AMD EPYC).", "HSE06 single point with band energies (12 atoms, 80 k-points, bands at 1 k-point): 35 s on 16 vCPUs (AMD EPYC).", "HSE06 single point, 4 runs (cell with vacuum): from 92 s (24 atoms, 12 k-points) to 9.0 min (72 atoms, 4 k-points) on 16 vCPUs (AMD EPYC), summing to 16 min.", "Together these used 27 vCPU-hours.", "These runs were for 4 cuts of its faces together."]}}